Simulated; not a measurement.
{"material": "amorphous Ga₀.₆Zr₀.₄O₁.₇ on Si₃Ge", "family": "amorphous insulators on silicon, germanium and other cubic channels", "design": {"channel": "Si3Ge", "host": "Ga", "guest": "Zr", "share": 0.4, "nitrogen": 0}, "what": "one cell of amorphous Ga₀.₆Zr₀.₄O₁.₇", "formula": "Ga24Zr16O68", "method": "Quenched from the melt with the learned potential PET-MAD, which also gave the vibrations, and relaxed with its cell in r²SCAN (our DFT code). The gap with vibrations is from one snapshot, so its difference from the gap at rest is noisy. A gap is at Γ. It passes over one filled level for every 20 anions, and up to as many empty ones that are spread over fewer than ten atoms. The optical permittivity is from r²SCAN in VASP.", "check_against_measurements": {"summary": "This method failed its check, against internal photoemission from one group on 12 channels and photoemission from seven groups on silicon. Between channels, a change in the insulator's conduction edge over the channel's valence edge was 0.68 eV off (root mean square), where 0.5 was allowed and predicting no change gives 0.70. A change of insulator was 0.69 eV off for electrons, against 0.64, and 0.87 for holes, against 0.92. Without silica, both were about twice as far off as predicting no change. Against internal photoemission, the conduction edges of insulators other than silica lay 0.5 eV too low on silicon, on average, and 0.5 eV too high on germanium. Barriers for holes were 0.7 eV too high on average, and Al₂O₃'s and HfO₂'s on silicon 0.9 to 2.3 eV too high. Nine of the alloy channels weren't compared, SiGe among them. The channel's gap, which the barrier for electrons subtracts, is unchecked, as are the density, the permittivity and the bonds.", "properties": {}}, "caveats": ["By our own rule, a cell is partly crystallised if its cations' strongest Bragg peak is over half a perfect crystal's. Glassy ones have 0.15 to 0.4 of it, and some lie between.", "The hybrid's gaps of these glasses can miss those of real films by about 2 eV either way. Silica's is 9.9 eV against a measured 8.9 (Afanas'ev and Stesmans, 2000)."], "quench_ps": 14.4, "partly_crystallised": false, "density_g_cm3": 4.888, "optical_permittivity_zz": 3.655, "gap_ev": {"r2scan": 3.669, "hse06": 4.76, "dielectric_dependent_pbe0": 5.732, "dielectric_dependent_pbe0_with_vibrations": 5.444}, "cations": {"Ga": {"anions_around": 4.417, "median_bond_angstrom": 1.874}, "Zr": {"anions_around": 6.562, "median_bond_angstrom": 2.146}}, "largest_force_left_ev_angstrom": 0.029, "structure_from_learned_potential": {"lattice_angstrom": [[11.302, 0.0, 0.0], [0.0, 11.302, 0.0], [0.0, 0.0, 11.302]], "sites_fractional": [["O", 0.0578, 0.2687, 0.3109], ["O", 0.4112, 0.2985, 0.5792], ["Ga", 0.5543, 0.9812, 0.7899], ["O", 0.7943, 0.2161, 0.7056], ["O", 0.5083, 0.6742, 0.4212], ["O", 0.2087, 0.2315, 0.6832], ["O", 0.4633, 0.9331, 0.929], ["O", 0.8795, 0.9401, 0.1686], ["O", 0.3673, 0.8917, 0.3419], ["Ga", 0.5475, 0.748, 0.5614], ["O", 0.853, 0.4014, 0.824], ["Zr", 0.8855, 0.5229, 0.1933], ["O", 0.7674, 0.5644, 0.0682], ["Zr", 0.5978, 0.5179, 0.0623], ["O", 0.4045, 0.1699, 0.3534], ["Zr", 0.1302, 0.1109, 0.9005], ["O", 0.5353, 0.1321, 0.8634], ["Zr", 0.9136, 0.5609, 0.7668], ["Zr", 0.6195, 0.5197, 0.3592], ["O", 0.8287, 0.1871, 0.3308], ["O", 0.7177, 0.016, 0.7205], ["O", 0.9648, 0.6748, 0.2276], ["Zr", 0.6905, 0.323, 0.8376], ["Ga", 0.3684, 0.3166, 0.4252], ["Zr", 0.4945, 0.4468, 0.6605], ["Ga", 0.7539, 0.9427, 0.067], ["O", 0.05, 0.5299, 0.4135], ["O", 0.2546, 0.7582, 0.7744], ["Zr", 0.4711, 0.0264, 0.4648], ["O", 0.5909, 0.9335, 0.3534], ["Ga", 0.6007, 0.6574, 0.8057], ["Ga", 0.3451, 0.1904, 0.2034], ["Zr", 0.0907, 0.7023, 0.3435], ["Ga", 0.4234, 0.0838, 0.9857], ["Ga", 0.1604, 0.0951, 0.6038], ["O", 0.9367, 0.3218, 0.5394], ["O", 0.3977, 0.4735, 0.0633], ["O", 0.7681, 0.6751, 0.804], ["O", 0.3222, 0.0433, 0.1274], ["Ga", 0.2898, 0.899, 0.1955], ["O", 0.0206, 0.0844, 0.5175], ["O", 0.1375, 0.8499, 0.1901], ["Zr", 0.7434, 0.0381, 0.3273], ["Ga", 0.0305, 0.9447, 0.1099], ["O", 0.4436, 0.87, 0.5561], ["O", 0.397, 0.3488, 0.8303], ["O", 0.6328, 0.8418, 0.1117], ["Ga", 0.9427, 0.3013, 0.7109], ["Ga", 0.307, 0.6612, 0.6595], ["O", 0.2349, 0.576, 0.2841], ["Ga", 0.7984, 0.7631, 0.431], ["O", 0.0095, 0.6918, 0.827], ["O", 0.4842, 0.6445, 0.676], ["Ga", 0.8296, 0.0951, 0.8341], ["O", 0.8107, 0.4862, 0.3582], ["O", 0.9539, 0.7404, 0.4603], ["O", 0.6011, 0.8257, 0.7714], ["O", 0.4296, 0.2281, 0.068], ["Zr", 0.0667, 0.2867, 0.1312], ["Ga", 0.3379, 0.3447, 0.9846], ["O", 0.2893, 0.0322, 0.5283], ["O", 0.6252, 0.3524, 0.0004], ["O", 0.1412, 0.0048, 0.7377], ["O", 0.602, 0.4721, 0.5269], ["O", 0.8863, 0.3303, 0.1193], ["O", 0.0566, 0.109, 0.0773], ["Ga", 0.6645, 0.1501, 0.6237], ["Ga", 0.1469, 0.429, 0.3238], ["O", 0.8396, 0.9307, 0.4283], ["O", 0.982, 0.1698, 0.8132], ["O", 0.7094, 0.7788, 0.5719], ["O", 0.6394, 0.1167, 0.468], ["O", 0.2499, 0.3241, 0.2128], ["Ga", 0.9868, 0.9105, 0.5057], ["O", 0.7043, 0.6962, 0.3202], ["Ga", 0.9143, 0.4781, 0.4848], ["Ga", 0.5035, 0.8055, 0.0145], ["O", 0.5045, 0.0676, 0.6481], ["Ga", 0.9611, 0.209, 0.4233], ["O", 0.0566, 0.4613, 0.1718], ["Ga", 0.3676, 0.5125, 0.2189], ["O", 0.5372, 0.6608, 0.9547], ["O", 0.2417, 0.7135, 0.5228], ["O", 0.2155, 0.3623, 0.4631], ["O", 0.123, 0.8787, 0.4209], ["Zr", 0.7864, 0.8392, 0.7356], ["O", 0.6091, 0.4883, 0.8019], ["O", 0.7675, 0.1929, 0.9482], ["Zr", 0.5319, 0.7803, 0.2769], ["O", 0.6537, 0.4023, 0.2131], ["O", 0.4456, 0.4302, 0.3408], ["O", 0.952, 0.8749, 0.6681], ["O", 0.8623, 0.5651, 0.6064], ["Zr", 0.7281, 0.2594, 0.1208], ["O", 0.6903, 0.0823, 0.1532], ["O", 0.4007, 0.7912, 0.1403], ["Ga", 0.1913, 0.3893, 0.6261], ["O", 0.309, 0.4989, 0.6593], ["O", 0.0879, 0.9299, 0.9497], ["Ga", 0.2775, 0.8666, 0.4849], ["O", 0.0545, 0.4289, 0.7096], ["O", 0.8105, 0.9425, 0.9098], ["O", 0.3062, 0.1101, 0.8702], ["Zr", 0.1035, 0.8366, 0.7961], ["O", 0.5843, 0.2823, 0.6974], ["O", 0.5224, 0.6008, 0.2082], ["Zr", 0.3997, 0.2002, 0.7371], ["O", 0.1803, 0.2838, 0.9806]]}, "structure_after_r2scan": {"lattice_angstrom": [[11.207, 0.128, 0.145], [0.128, 11.385, -0.026], [0.145, -0.026, 11.241]], "sites_fractional": [["O", 0.0559, 0.2741, 0.3131], ["O", 0.4086, 0.2975, 0.5796], ["Ga", 0.5616, 0.9786, 0.7882], ["O", 0.7934, 0.2072, 0.7055], ["O", 0.5158, 0.6781, 0.4248], ["O", 0.206, 0.2285, 0.6863], ["O", 0.4753, 0.937, 0.932], ["O", 0.8784, 0.9493, 0.1677], ["O", 0.3718, 0.8937, 0.3416], ["Ga", 0.5508, 0.7509, 0.5681], ["O", 0.8378, 0.3982, 0.8187], ["Zr", 0.8825, 0.5304, 0.1952], ["O", 0.7748, 0.567, 0.0591], ["Zr", 0.6047, 0.5193, 0.0604], ["O", 0.4106, 0.1712, 0.3521], ["Zr", 0.1323, 0.1143, 0.8987], ["O", 0.5411, 0.1349, 0.8606], ["Zr", 0.9081, 0.5568, 0.7737], ["Zr", 0.6222, 0.5224, 0.3631], ["O", 0.8288, 0.187, 0.3238], ["O", 0.7204, 0.0066, 0.7181], ["O", 0.9657, 0.6761, 0.2364], ["Zr", 0.6789, 0.3118, 0.8388], ["Ga", 0.3725, 0.3174, 0.4246], ["Zr", 0.4905, 0.4433, 0.6624], ["Ga", 0.7531, 0.9469, 0.0655], ["O", 0.0549, 0.5318, 0.4235], ["O", 0.2266, 0.7418, 0.7701], ["Zr", 0.473, 0.0261, 0.4633], ["O", 0.5963, 0.9314, 0.3528], ["Ga", 0.5885, 0.6505, 0.8047], ["Ga", 0.3462, 0.1899, 0.2046], ["Zr", 0.0946, 0.7017, 0.3498], ["Ga", 0.4282, 0.0862, 0.9856], ["Ga", 0.1576, 0.0969, 0.6014], ["O", 0.9323, 0.3228, 0.5423], ["O", 0.4016, 0.4739, 0.064], ["O", 0.7523, 0.6584, 0.8024], ["O", 0.3262, 0.0447, 0.1295], ["Ga", 0.292, 0.9022, 0.1972], ["O", 0.0189, 0.0885, 0.5142], ["O", 0.1394, 0.8552, 0.1899], ["Zr", 0.7465, 0.037, 0.3216], ["Ga", 0.0333, 0.9511, 0.1112], ["O", 0.4421, 0.8709, 0.5575], ["O", 0.3944, 0.3446, 0.8302], ["O", 0.6382, 0.8415, 0.1127], ["Ga", 0.937, 0.2993, 0.7129], ["Ga", 0.3, 0.6565, 0.6534], ["O", 0.2346, 0.5747, 0.2848], ["Ga", 0.8033, 0.7618, 0.4269], ["O", 0.9588, 0.7241, 0.8116], ["O", 0.477, 0.6431, 0.6759], ["Ga", 0.8303, 0.0878, 0.829], ["O", 0.8147, 0.4884, 0.3645], ["O", 0.9571, 0.7413, 0.4698], ["O", 0.6012, 0.8196, 0.7685], ["O", 0.4303, 0.2288, 0.0671], ["Zr", 0.0685, 0.2902, 0.1321], ["Ga", 0.3392, 0.3475, 0.988], ["O", 0.2893, 0.0345, 0.5234], ["O", 0.627, 0.351, 0.0067], ["O", 0.1467, 0.0037, 0.735], ["O", 0.6022, 0.471, 0.5291], ["O", 0.8909, 0.3314, 0.1106], ["O", 0.0636, 0.1125, 0.0801], ["Ga", 0.6667, 0.1423, 0.6224], ["Ga", 0.1471, 0.4289, 0.3259], ["O", 0.8428, 0.9282, 0.4196], ["O", 0.9828, 0.1688, 0.8124], ["O", 0.7145, 0.7753, 0.571], ["O", 0.6412, 0.1149, 0.4657], ["O", 0.2509, 0.325, 0.2121], ["Ga", 0.9845, 0.9157, 0.504], ["O", 0.7126, 0.6934, 0.3146], ["Ga", 0.9163, 0.479, 0.4894], ["Ga", 0.5102, 0.8078, 0.0159], ["O", 0.5057, 0.0637, 0.6479], ["Ga", 0.956, 0.2117, 0.4222], ["O", 0.0536, 0.4637, 0.1769], ["Ga", 0.373, 0.5158, 0.2203], ["O", 0.5355, 0.6613, 0.9589], ["O", 0.2477, 0.7123, 0.5139], ["O", 0.2157, 0.3591, 0.4638], ["O", 0.1257, 0.8787, 0.4236], ["Zr", 0.7937, 0.8223, 0.7415], ["O", 0.5941, 0.4803, 0.8086], ["O", 0.7689, 0.1876, 0.9481], ["Zr", 0.5361, 0.7812, 0.2772], ["O", 0.6689, 0.4135, 0.2119], ["O", 0.4499, 0.4309, 0.3411], ["O", 0.9488, 0.894, 0.6661], ["O", 0.8639, 0.5652, 0.6143], ["Zr", 0.735, 0.2593, 0.1213], ["O", 0.6855, 0.0844, 0.1523], ["O", 0.4044, 0.7925, 0.1417], ["Ga", 0.1896, 0.3852, 0.6281], ["O", 0.304, 0.4957, 0.6585], ["O", 0.0828, 0.9363, 0.9476], ["Ga", 0.2809, 0.8673, 0.4855], ["O", 0.0507, 0.4261, 0.7158], ["O", 0.8098, 0.9381, 0.9082], ["O", 0.31, 0.1052, 0.8702], ["Zr", 0.0885, 0.8451, 0.7919], ["O", 0.5831, 0.2785, 0.6914], ["O", 0.5251, 0.6022, 0.2094], ["Zr", 0.3995, 0.1976, 0.7358], ["O", 0.1816, 0.2869, 0.979]]}, "run_times": ["r²SCAN and HSE06 on the channel's crystal in our DFT code (8 atoms): 120 s on 16 vCPUs (Intel Xeon).", "melt, quench and vibrations of the glass with PET-MAD, 6 runs (108 atoms): 845 to 2,530 s each on 4 vCPUs (AMD EPYC, Intel Xeon).", "r²SCAN relaxation of the glass in our DFT code, 6 runs (108 atoms): 100 to 278 s each on 16 vCPUs (AMD EPYC, Intel Xeon).", "levels of the glass in our DFT code, once with HSE06 and twice with dielectric-dependent PBE0, 6 runs (108 atoms): 224 to 487 s each on 16 vCPUs (AMD EPYC, Intel Xeon).", "melt and quench of the insulator on the channel with PET-MAD, 10 runs (231 atoms): 734 to 1,105 s each on 16 vCPUs (AMD EPYC, Intel Xeon).", "r²SCAN relaxation of the stack in our DFT code, 10 runs (231 atoms): 172 to 431 s each on 16 vCPUs (Intel Xeon)."]}